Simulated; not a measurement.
{"formula": "NaTl3MnCl6", "space_group": "R-3c", "property": "magnetic ordering temperature, exchange couplings and magnons", "method": {"name": "r²SCAN+U+rVV10 (U = 1.7 eV on Mn) fit to collinear orders' energies, with a classical Monte Carlo", "program": "The DFT code and UppASD 6.0.2", "known_error": "On oxides and fluorides with a U it was mostly too low, and came within a quarter of the measured ordering temperature for 7 of 9 in our first test but only 1 of 11 in a second, where it gave 0.1 to 2 times the measured one, and it was far too high for a ferromagnetic iodide."}, "notes": ["These values belong to the calculated collinear order, which may well not be the real one, and another order would have others.", "The couplings are from the energies of collinear orders, with the relaxed crystal held. 10 runs were made, in cells of up to 44 atoms. The k-meshes have 8 to 27 points.", "The model leaves out anisotropy, which can hold a collinear order against a small gain.", "The Curie–Weiss temperature is much rougher than an ordering temperature, and can have the wrong sign where couplings compete.", "A coupling's neighbours are the number of such pairs that an atom of its first site has, on average.", "With the same couplings, quantum spins S would have mean-field and Curie–Weiss temperatures (S + 1)/S times as large as these classical ones.", "With a U the couplings and magnons may still be too strong. Classical spins order too low, which can hide that in the temperature.", "The values leave out spin–orbit coupling.", "The remaining notes are on the crystal's structure and ground state.", "In our tests on five chlorides and bromides, the gap in r²SCAN with a U was up to 1.5 eV too narrow.", "With spin–orbit coupling a gap in r²SCAN+U+rVV10 is usually too narrow, so it needn't be nearer the real one than the gap without.", "r²SCAN+U+rVV10 can choose the wrong magnetic order, or give one to a crystal that really has none."], "caution": "Some of these results are doubtful; see the notes after them.", "structure": {"cell": {"a": 12.15, "c": 13.822}, "sites": [["Na", "6a", 0, 0, 0.25], ["Tl", "18e", 0.3778, 0, 0.25], ["Mn", "6b", 0, 0, 0], ["Cl", "36f", 0.0278, 0.1797, 0.389]], "relaxed_in": "r²SCAN+U+rVV10 (U = 1.7 eV on Mn)", "starting_structure": "a guess, made by putting other elements into another crystal's structure, and relaxing or resizing it with learned potentials"}, "values": {"neel_temperature_K": null, "mean_field_temperature_K": null, "curie_weiss_temperature_K": -1.5, "model_keeps_the_order": false, "magnon_bandwidth_meV": null, "mean_spins_with_what_they_induce_μB": {"Mn": 5.0}, "chief_couplings": [{"pair": "Mn–Mn", "distance_Å": 6.91, "neighbours": 2, "spins": "opposed", "J_meV": -0.03}, {"pair": "Mn–Mn", "distance_Å": 7.38, "neighbours": 6, "spins": "opposed", "J_meV": -0.02}, {"pair": "Mn–Mn", "distance_Å": 8.39, "neighbours": 6, "spins": "parallel", "J_meV": -0.03}]}, "ground_state": {"method": "r²SCAN+U+rVV10", "program": "dft", "energy_above_hull_meV_per_atom": 6, "magnetic_order": "antiferromagnetic", "kind_of_order_is_decided_in_this_method": false}, "notes_on_the_results": {"notes": ["They are fitted to E = −Σ J e·e over pairs of unit vectors, so a positive J favours parallel spins. There are 3 couplings, out to 8.4 Å, which take in those of longer bonds. The fit misses the energies by 0.00 meV per spin, where those energies span 0.28 meV per spin. One of the orders lies 0.08 meV per spin below the calculated order.", "All of one atom's couplings add up to: Mn +0.02 meV. In such a sum each counts as positive where it favours this order. In the model, parallel spins lie 0.20 meV per spin above this order, with the structure held.", "Cooled in UppASD, the model ends in another collinear order, 0.08 meV per spin below this order. That gain is 87.5% of the cooled state's energy. In that state the Mn–Mn pairs at 7.38 Å that are opposed in this order have a mean cosine of 0.00, and the Mn–Mn pairs at 8.39 Å that are parallel in this order have a mean cosine of −1.00.", "In a classical Monte Carlo (UppASD) the cooled state orders at 0.47 K, against 0.68 K in mean field. Since that state isn't the collinear order that was calculated, neither of its temperatures is given as a value. In one direction the order has next to no stiffness, so the Monte Carlo's figure depends much on the shape of the sample that was simulated, and isn't given as a value.", "The remaining notes are on the crystal's structure and ground state.", "The magnetic order is undecided, since the lowest states are too close to rank with confidence.", "The gap depends on the order: in r²SCAN+U+rVV10 and on the same k-points, another state, with a net moment of 5.0 μB per formula unit, has a gap that is 0.09 eV narrower."]}, "run_times": {"this_property": ["r²SCAN+U+rVV10 single point, 10 runs (spin-polarised): from 14 s (22 atoms, 3×3×3 k-mesh) to 32 s (44 atoms, 2×2×2 k-mesh) on 16 vCPUs (Intel Xeon), summing to 3.6 min.", "UppASD, classical Heisenberg Monte Carlo temperature scan with the model's ground state (2 spins and 14 couplings per cell, supercells of some thousands of spins): 21 s on 16 vCPUs (Intel Xeon).", "Together these used 64 vCPU-minutes."]}}